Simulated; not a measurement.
{"formula": "LaYS3", "space_group": "Pnma", "property": "elastic stiffness", "method": {"name": "r²SCAN, from the stresses under strains of about 1% with the atoms relaxed, at 0 K", "program": "dft", "known_error": "In our tests of r²SCAN on semiconductors and insulators without moments, the bulk modulus was typically 6% from the measured one (167 crystals), and the shear modulus 4%, mostly too high (57)."}, "notes": ["The constants are the independent ones, in Voigt's notation, with x along a and y in the plane of a and b.", "The first three moduli are a polycrystal's, as Hill's means of Reuss's and Voigt's bounds, and they give the sound speeds and the Debye temperature. The hydrostatic bulk modulus is a single crystal's, in the limit of zero pressure. The minimum conductivity is Cahill's estimate of what vibrations alone would carry in the same solid fully disordered, at high temperature, and isn't the crystal's.", "An elastically stable crystal can still have unstable vibrations.", "The remaining notes are on the crystal's structure and ground state.", "The gap in r²SCAN is typically 20 to 30% too narrow, by our tests."], "caution": "The crystal's structure or ground state is in some doubt; see the notes after the results.", "structure": {"cell": {"a": 7.493, "b": 4.056, "c": 15.453}, "sites": [["La", "4c", 0.1425, 0.25, 0.1999], ["Y", "4c", 0.2716, 0.25, 0.9565], ["S", "4c", 0.0127, 0.25, 0.3961], ["S", "4c", 0.1517, 0.25, 0.7851], ["S", "4c", 0.372, 0.25, 0.5599]], "relaxed_in": "r²SCAN", "starting_structure": "a calculated one from the Alexandria database"}, "values": {"bulk_modulus_GPa": 80.0, "shear_modulus_GPa": 37.2, "young_modulus_GPa": 96.7, "poisson_ratio": 0.3, "elastically_stable": true, "elastic_constants_GPa": {"C11": 102, "C12": 60.5, "C13": 64.5, "C22": 158, "C23": 55.7, "C33": 108, "C44": 42.5, "C55": 40.6, "C66": 51.1}, "density_g_per_cm3": 4.58, "hydrostatic_bulk_modulus_GPa": 79.0, "bulk_modulus_bounds_GPa": [79.0, 81.0], "shear_modulus_bounds_GPa": [35.2, 39.3], "universal_anisotropy_index": 0.61, "bulk_over_shear_modulus": 2.15, "young_moduli_along_x_y_z_GPa": [57.6, 117, 64.4], "linear_compressibilities_along_x_y_z_per_TPa": [5.2, 2.65, 4.8], "longitudinal_sound_speed_km_per_s": 5.32, "transverse_sound_speed_km_per_s": 2.85, "mean_sound_speed_km_per_s": 3.18, "debye_temperature_K": 331, "minimum_lattice_thermal_conductivity_W_per_m_K": 0.75}, "ground_state": {"method": "r²SCAN", "program": "dft", "energy_above_hull_meV_per_atom": 8, "magnetic_order": "none"}, "notes_on_the_results": {"notes": ["The remaining notes are on the crystal's structure and ground state.", "The crystal lies 8 meV per atom above another structure of this formula, one from the Materials Project in space group P2_1/m."]}, "run_times": {"this_property": ["r²SCAN relaxation in a fixed cell for the elastic constants, 7 runs (20 atoms, 40 k-points): from 13 s to 21 s (both of those: 4 steps) on 16 vCPUs (AMD EPYC), summing to 2.1 min."]}}